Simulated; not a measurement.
{"formula": "Ga4Se3S", "space_group": "P6_3mc", "property": "piezoelectric response", "method": {"name": "r²SCAN+rVV10, from the Berry phases and stresses of strained cells, the Born charges and the vibrations at Γ, at 0 K, with the response to a field in r²SCAN", "program": "dft", "known_error": "In our tests of r²SCAN on three crystals like wurtzite, d₃₃ was 2 to 20% from the measured one, and a soft crystal's coefficients, or those whose electrons' and atoms' parts largely cancel, can be much further off."}, "notes": ["The coefficients are the independent ones of one domain, in Voigt's notation, with x along a and y in the plane of a and b. e is for a held strain, and d for a free crystal. Both change sign in the inverted crystal.", "The remaining notes are on the crystal's structure and ground state.", "The gap in r²SCAN+rVV10 is typically 20 to 30% too narrow, by our tests."], "caution": "Some of these results are doubtful; see the notes after them.", "values": {"largest_longitudinal_e_C_per_m2": 0.01, "largest_longitudinal_d_pC_per_N": 0.3, "largest_shear_d_pC_per_N": 0.4, "size_of_hydrostatic_d_pC_per_N": 0.2, "largest_longitudinal_g_mV_m_per_N": 6.2, "largest_thickness_coupling_k2_percent": 0.0, "largest_shear_thickness_coupling_k2_percent": 0.0, "largest_clamped_film_e31f_C_per_m2": 0.01, "largest_harvesting_figure_GPa": 0.0, "e_C_per_m2": {"e15": 0.0, "e31": -0.01, "e33": 0.01}, "d_pC_per_N": {"d15": -0.3, "d31": -0.1, "d33": 0.3}, "elastic_constants_GPa": {"C11": 108, "C12": 28.8, "C13": 10.2, "C33": 33.9, "C44": 9.3}}, "structure": {"cell": {"a": 3.712, "c": 31.907}, "sites": [["Ga", "2a", 0, 0, 0], ["Ga", "2a", 0, 0, 0.0763], ["Ga", "2b", "1/3", "2/3", 0.2467], ["Ga", "2b", "1/3", "2/3", 0.3228], ["Se", "2a", 0, 0, 0.2098], ["Se", "2a", 0, 0, 0.3597], ["Se", "2b", "1/3", "2/3", 0.9632], ["S", "2b", "1/3", "2/3", 0.108]], "relaxed_in": "r²SCAN+rVV10", "starting_structure": "a calculated one, made by putting other elements into a structure from the Materials Project or the Crystallography Open Database and relaxing it with the learned potential PET-OMat"}, "ground_state": {"method": "r²SCAN+rVV10", "program": "dft", "energy_above_hull_meV_per_atom": 8, "magnetic_order": "none"}, "notes_on_the_results": {"notes": ["The longitudinal e is largest in size along c, at +0.01 C/m². Of that, +0.01 comes from the electrons with the atoms held, and 0.00 from the atoms' shifts.", "A plate's most nearly longitudinal thickness vibration has a coupling k² of under 0.1%, however the plate is cut. A shear thickness vibration's k² is under 0.1% in any cut.", "In a film that its substrate holds in the plane, the transverse coefficient e₃₁,f, which is the charge on its faces for a stretch in the plane, is up to 0.01 C/m² in size, with the film's normal along c. The harvesting figure e₃₁,f²/ε is under 0.1 GPa.", "In size, the largest longitudinal d is 0.3 pC/N, along c. The largest voltage coefficient g of a plate with electrodes on its faces, which is d over the free crystal's permittivity, both along its normal, is 6.2 mV m/N, along c. The largest shear coefficient of any cut is 0.4 pC/N in size, with the field along any direction 31° from c, and the shear in a plane that contains the field. The hydrostatic coefficient, which is the polarisation that an equal pressure on all sides gives, is 0.2 pC/N in size. For a field along the polar axis, in whichever sense gives the larger result, the least of the three principal strain coefficients is −0.1 pC/N. That is no further from zero than its error of 0.8 pC/N, so its sign isn't settled.", "No total e here reaches 0.1 C/m², and two programs' values can differ by 0.02 C/m², so e and the figures that follow from it are rough.", "The lowest vibration at Γ, at 13 cm⁻¹, is too near zero to tell whether the crystal would distort."]}, "run_times": {"this_property": ["r²SCAN+rVV10 finite-difference Γ-point phonons with their ground state (16 atoms, 64 k-points): 8 s on one H100 GPU.", "r²SCAN DFPT permittivity and Born charges with their ground state (16 atoms, 64 k-points, 200-point k-mesh for the density and further k-points of its own for the field's response): 1.8 min on 4 vCPUs (AMD EPYC 9R45).", "r²SCAN+rVV10 single point with Berry-phase polarisation, 4 runs (16 atoms, 162 k-points): 3.8 to 6.9 min each on 4 vCPUs (Intel Xeon), summing to 19 min.", "r²SCAN+rVV10 single point with Berry-phase polarisation (16 atoms, 162 k-points): 2.1 min on 16 vCPUs (AMD EPYC).", "Together these used 1.9 vCPU-hours and 8 s of an H100."]}}